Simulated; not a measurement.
{"formula": "Ga2O3", "crystal": "β-Ga2O3", "space_group": "C2/m", "property": "how much a point defect lowers the lattice thermal conductivity", "of": {"defect": "As on O's site", "site": "4i (0.4963, 0, 0.7561)", "charge": -1, "unpaired_electrons": 0, "guest's_distance_from_that_site_in_r²SCAN_Å": 0.63, "masses_amu": {"As": 74.9, "O": 16.0}, "1e20_per_cm3_as_percent_of_the_atoms": 0.11}, "series": ["Defects on O's site in β-Ga2O3, at a charge of −1, as scatterers of heat", "As on O's site in β-Ga2O3, at each charge, as a scatterer of heat", "As on O's site in different crystals, at a charge of −1, as a scatterer of heat"], "method": {"programs": "VASP 6.6.1 for the forces, phono3py 4.13 for three-phonon scattering and the Boltzmann equation, FourPhonon 1.3 for four-phonon scattering, and our own scripts for the sum over the three lowest branches, isotope scattering (by Tamura's formula), relaxations, force constants and T-matrix", "steps": ["The defect's spin and starting structure were taken from a separate search of ours in VASP, among several structures.", "It was relaxed in r²SCAN in supercells of 90 and 160 sites, and from r²SCAN's structure in HSE06 and in PBEsol in 90, each at that method's own lattice constants, in a uniform background charge. Its distances and stretching constants are given for the large supercell in r²SCAN, and for the small one in the other two.", "In each of those, force constants were calculated for the guest and its first neighbours, and for any far-moved or spin-bearing atoms and their neighbours, by moves of ±0.02 Å, with symmetry used for equivalent atoms. In r²SCAN's small supercell that was done for the nearest 20 atoms, out to about the second neighbours, and every method takes the outer ones' part from there. HSE06 and PBEsol take the change from the small supercell to the large one from r²SCAN. Further out, to about 9 Å, the change in the force constants comes from the defect's strain and the pure crystal's third-order constants.", "Each phonon's rate of scattering is the T-matrix's, which holds to all orders for one defect in an endless crystal (after Mingo and others, 2010). It's averaged over the defect's orientations, multiplied by the concentration, and added to the phonon's other rates. A rate that is given for a frequency is a weighted mean over the phonons within about 12% of it, each scaled to it as the fourth power (or within about 20% and as the square, for the pure crystal's). So near a sharp resonance it can be far from the rate at that very frequency. Mass and bonds interfere, so their separate parts don't add up to the whole. A resonance here is a frequency at which one scattering channel's phase shift rises through an odd multiple of π/2, where that channel scatters as strongly as it can. It may be sharp or very broad, and is counted only if the shift goes on by at least 0.1π before it falls back. The shifts are found with the crystal's spectrum smoothed over about 0.2% of its highest frequency, so a resonance that needs a sharper feature of that spectrum, such as a flat band's edge, isn't counted. In 200 tests on coarser grids of frequencies and wavevectors, 96% gave the same result within 3%. In the others the lowest resonance moved by up to 60%, or was found on only one grid.", "The pure crystal was relaxed in each method, at 0 K and with no thermal expansion. HSE06's was relaxed in r²SCAN with the hybrid's change in the forces and stress added, as found in a supercell of 90 atoms.", "Its harmonic force constants come from moving each atom by ±0.02 Å, in r²SCAN in a supercell of 160 atoms. HSE06's and PBEsol's are those, plus the method's own difference from r²SCAN in 90 atoms. Each supercell has one k-point, away from Γ, and a cutoff of 420 eV. The dipoles' long-range part has VASP's Born charges in PBEsol, and the electronic permittivity in r²SCAN from our DFT code. It's multiplied by 1.05 in HSE06 and 0.91 in PBEsol, as fitted to their distant force constants.", "Its third- and fourth-order constants were fitted to the forces in small, randomly shaken supercells, in r²SCAN and in PBEsol. HSE06 has no fit of its own. It takes r²SCAN's, with the third order multiplied by 0.99, the ratio of the two methods' cubic forces in one shaken supercell.", "The conductivity is the lattice's alone, with three-phonon, four-phonon and natural isotope scattering, and is a mean over directions unless one is named. Relaxation times were summed over a mesh of 2,990 wavevectors, except in the three lowest branches, which our own script summed over 6,000 distinct ones that crowd towards Γ. There the three- and four-phonon rates are interpolated, with the three-phonon ones near Γ calculated on meshes two and four times as fine. For longer waves than were calculated, both are taken to fall as the square of the frequency. What the full solution of the Boltzmann equation adds to the relaxation times' result was taken from a mesh of 126 wavevectors, and the tunnelling between branches was added."], "known_error": "This method missed our pass mark against measurements at 300 K. For 11 impurities that give few free carriers, r²SCAN's added thermal resistivity is typically off by a factor of 1.6, either way, where the mark was 1.5. The worst three are off by 2.5 to 3, and the conductivity itself typically by 22%. Of 21 pairs of their samples that differ clearly, 15 are in the right order. A twelfth impurity gave no result. No oxide is in that check. It's much worse for dopants that give free carriers. For five in Si, 3C-SiC and GaN, the measured added resistivity is typically four times r²SCAN's, and can be far more, probably because the carriers' own scattering is left out. So these values aren't those of a crystal with that many free carriers. The change in the force constants is cut off beyond the nearest atoms, in every method alike. Against r²SCAN's own forces for a frozen sound wave, on ten dopants, that put the bonds' part of the scattering off by about 10% in the middle of the acoustic band, and by a typical factor of 1.5 (2.7 at worst) at the lowest frequencies tested, either way. Against published calculations of 12 defects, r²SCAN's added resistivity is within 40% for nine. For three shallow dopants it's about two to four times smaller than theirs, which we haven't explained."}, "results": {"r²SCAN": {"mean_conductivity_at_300_K_without_free_carriers_W_per_m_K": {"pure": 19.0, "1e17 per cm³": 19.0, "1e18 per cm³": 18.9, "1e19 per cm³": 18.2, "1e20 per cm³": 14.2, "1e21 per cm³": 7.39}, "defects_per_cm3_that_lower_it_by": {"a tenth": 2.6e+19, "half": 4.6e+20}, "with_1e20_defects_per_cm3": {"fall_at_300_K_percent": 26, "added_thermal_resistivity_at_300_K_m_K_per_kW": 18, "conductivity_at_300_K_with_part_of_the_scattering_W_per_m_K": {"the change of mass alone": 17.9, "the change of the bonds alone": 14.5}, "other_conductivities_W_per_m_K": {"along a, at 300 K": {"pure": 14.1, "with_defects": 11.0}, "along b, at 300 K": {"pure": 24.5, "with_defects": 17.4}, "across a and b, at 300 K": {"pure": 18.6, "with_defects": 14.1}, "at 200 K": {"pure": 32.5, "with_defects": 20.9}, "at 400 K": {"pure": 13.6, "with_defects": 10.9}, "at 600 K": {"pure": 8.71, "with_defects": 7.53}, "with boundaries that limit free paths to 20 nm, at 300 K": {"pure": 6.17, "with_defects": 4.91}, "with boundaries that limit free paths to 100 nm, at 300 K": {"pure": 10.2, "with_defects": 7.39}, "with boundaries that limit free paths to 1000 nm, at 300 K": {"pure": 15.0, "with_defects": 10.6}}, "below_which_half_of_the_heat_is_carried_by_relaxation_times_at_300_K": {"frequency_THz": {"pure": 2.3}, "free_path_nm": {"pure": 79}}, "mean_scattering_rates_of_phonons_at_300_K_per_ns": {"1 THz": {"by_the_defects": 1.5, "by_their_mass_alone": 0.058, "by_their_bonds_alone": 1.4, "in_the_pure_crystal": 16}, "1.5 THz": {"by_the_defects": 10, "by_their_mass_alone": 0.32, "by_their_bonds_alone": 8.2, "in_the_pure_crystal": 36}, "2 THz": {"by_the_defects": 79, "by_their_mass_alone": 1.4, "by_their_bonds_alone": 55, "in_the_pure_crystal": 63}, "3 THz": {"by_the_defects": 120, "by_their_mass_alone": 15, "by_their_bonds_alone": 120, "in_the_pure_crystal": 130}, "4 THz": {"by_the_defects": 130, "by_their_mass_alone": 20, "by_their_bonds_alone": 110, "in_the_pure_crystal": 210}, "6 THz": {"by_the_defects": 110, "by_their_mass_alone": 14, "by_their_bonds_alone": 110, "in_the_pure_crystal": 320}}}, "lowest_resonance": {"frequency_THz": 2.4}, "the_guest's_neighbours": [{"to": "1 Ga", "distance_Å": 2.24, "stretching_constant_eV_per_Å2": 14.3}, {"to": "2 Ga", "distance_Å": 2.25, "stretching_constant_eV_per_Å2": 13.3}], "O's_neighbours_in_the_pure_crystal": [{"to": "2 Ga", "distance_Å": 1.84, "stretching_constant_eV_per_Å2": 13.1}, {"to": "1 Ga", "distance_Å": 1.94, "stretching_constant_eV_per_Å2": 6.0}], "principal_stiffnesses_against_moving_that_atom_alone_eV_per_Å2": {"As": [12.1, 19.6, 26.7], "O in the pure crystal": [5.3, 22.5, 25.8]}}, "HSE06": {"mean_conductivity_at_300_K_without_free_carriers_W_per_m_K": {"pure": 16.4, "1e17 per cm³": 16.4, "1e18 per cm³": 16.4, "1e19 per cm³": 15.8, "1e20 per cm³": 12.6, "1e21 per cm³": 6.73}, "defects_per_cm3_that_lower_it_by": {"a tenth": 3.1e+19, "half": 5.3e+20}, "with_1e20_defects_per_cm3": {"fall_at_300_K_percent": 23, "added_thermal_resistivity_at_300_K_m_K_per_kW": 19, "conductivity_at_300_K_with_part_of_the_scattering_W_per_m_K": {"the change of mass alone": 15.6, "the change of the bonds alone": 12.9}, "other_conductivities_W_per_m_K": {"along a, at 300 K": {"pure": 12.1, "with_defects": 9.75}, "along b, at 300 K": {"pure": 20.9, "with_defects": 15.4}, "across a and b, at 300 K": {"pure": 16.3, "with_defects": 12.6}, "at 200 K": {"pure": 27.7, "with_defects": 18.5}, "at 400 K": {"pure": 11.8, "with_defects": 9.68}, "at 600 K": {"pure": 7.61, "with_defects": 6.72}, "with boundaries that limit free paths to 20 nm, at 300 K": {"pure": 5.65, "with_defects": 4.6}, "with boundaries that limit free paths to 100 nm, at 300 K": {"pure": 9.04, "with_defects": 6.79}, "with boundaries that limit free paths to 1000 nm, at 300 K": {"pure": 13.1, "with_defects": 9.59}}, "below_which_half_of_the_heat_is_carried_by_relaxation_times_at_300_K": {"frequency_THz": {"pure": 2.2}, "free_path_nm": {"pure": 74}}, "mean_scattering_rates_of_phonons_at_300_K_per_ns": {"1 THz": {"by_the_defects": 1.8, "by_their_mass_alone": 0.057, "by_their_bonds_alone": 1.7, "in_the_pure_crystal": 21}, "1.5 THz": {"by_the_defects": 12, "by_their_mass_alone": 0.31, "by_their_bonds_alone": 10, "in_the_pure_crystal": 47}, "2 THz": {"by_the_defects": 86, "by_their_mass_alone": 1.4, "by_their_bonds_alone": 64, "in_the_pure_crystal": 82}, "3 THz": {"by_the_defects": 130, "by_their_mass_alone": 10, "by_their_bonds_alone": 130, "in_the_pure_crystal": 160}, "4 THz": {"by_the_defects": 140, "by_their_mass_alone": 21, "by_their_bonds_alone": 120, "in_the_pure_crystal": 280}, "6 THz": {"by_the_defects": 110, "by_their_mass_alone": 11, "by_their_bonds_alone": 110, "in_the_pure_crystal": 380}}}, "lowest_resonance": {"frequency_THz": 2.5}, "the_guest's_neighbours": [{"to": "3 Ga", "distance_Å": 2.24, "stretching_constant_eV_per_Å2": 14.1}], "O's_neighbours_in_the_pure_crystal": [{"to": "2 Ga", "distance_Å": 1.84, "stretching_constant_eV_per_Å2": 12.7}, {"to": "1 Ga", "distance_Å": 1.94, "stretching_constant_eV_per_Å2": 5.4}], "principal_stiffnesses_against_moving_that_atom_alone_eV_per_Å2": {"As": [12.4, 19.7, 26.9], "O in the pure crystal": [5.7, 21.9, 26.0]}}, "PBEsol": {"mean_conductivity_at_300_K_without_free_carriers_W_per_m_K": {"pure": 17.2, "1e17 per cm³": 17.2, "1e18 per cm³": 17.1, "1e19 per cm³": 16.5, "1e20 per cm³": 13.1, "1e21 per cm³": 6.9}, "defects_per_cm3_that_lower_it_by": {"a tenth": 2.9e+19, "half": 5e+20}, "with_1e20_defects_per_cm3": {"fall_at_300_K_percent": 24, "added_thermal_resistivity_at_300_K_m_K_per_kW": 18, "conductivity_at_300_K_with_part_of_the_scattering_W_per_m_K": {"the change of mass alone": 16.2, "the change of the bonds alone": 13.4}, "other_conductivities_W_per_m_K": {"along a, at 300 K": {"pure": 12.5, "with_defects": 9.96}, "along b, at 300 K": {"pure": 22.4, "with_defects": 16.3}, "across a and b, at 300 K": {"pure": 16.8, "with_defects": 12.9}, "at 200 K": {"pure": 29.1, "with_defects": 19.2}, "at 400 K": {"pure": 12.3, "with_defects": 10.0}, "at 600 K": {"pure": 7.93, "with_defects": 6.94}, "with boundaries that limit free paths to 20 nm, at 300 K": {"pure": 5.83, "with_defects": 4.69}, "with boundaries that limit free paths to 100 nm, at 300 K": {"pure": 9.48, "with_defects": 7.02}, "with boundaries that limit free paths to 1000 nm, at 300 K": {"pure": 13.8, "with_defects": 10.0}}, "below_which_half_of_the_heat_is_carried_by_relaxation_times_at_300_K": {"frequency_THz": {"pure": 2.2}, "free_path_nm": {"pure": 72}}, "mean_scattering_rates_of_phonons_at_300_K_per_ns": {"1 THz": {"by_the_defects": 1.4, "by_their_mass_alone": 0.066, "by_their_bonds_alone": 1.2, "in_the_pure_crystal": 18}, "1.5 THz": {"by_the_defects": 8.5, "by_their_mass_alone": 0.37, "by_their_bonds_alone": 6.9, "in_the_pure_crystal": 40}, "2 THz": {"by_the_defects": 64, "by_their_mass_alone": 1.7, "by_their_bonds_alone": 43, "in_the_pure_crystal": 70}, "3 THz": {"by_the_defects": 120, "by_their_mass_alone": 28, "by_their_bonds_alone": 110, "in_the_pure_crystal": 140}, "4 THz": {"by_the_defects": 120, "by_their_mass_alone": 15, "by_their_bonds_alone": 110, "in_the_pure_crystal": 230}, "6 THz": {"by_the_defects": 110, "by_their_mass_alone": 24, "by_their_bonds_alone": 110, "in_the_pure_crystal": 350}}}, "lowest_resonance": {"frequency_THz": 2.4}, "the_guest's_neighbours": [{"to": "2 Ga", "distance_Å": 2.25, "stretching_constant_eV_per_Å2": 12.9}, {"to": "1 Ga", "distance_Å": 2.25, "stretching_constant_eV_per_Å2": 13.7}], "O's_neighbours_in_the_pure_crystal": [{"to": "2 Ga", "distance_Å": 1.84, "stretching_constant_eV_per_Å2": 12.2}, {"to": "1 Ga", "distance_Å": 1.94, "stretching_constant_eV_per_Å2": 5.6}], "principal_stiffnesses_against_moving_that_atom_alone_eV_per_Å2": {"As": [11.8, 17.6, 24.3], "O in the pure crystal": [4.6, 20.7, 24.1]}}}, "agreement": "At 300 K, 1e20 of these defects per cm³ lower the mean conductivity by 26% in r²SCAN, 23% in HSE06 and 24% in PBEsol. So the methods agree closely on the added resistivity, whose largest value is 1.03 times the smallest. Beside that of the O that it replaces, the guest's mean stiffness is 9% higher in r²SCAN, 10% higher in HSE06 and 9% higher in PBEsol. In every method the change of the bonds alone scatters more than that of mass. The lowest resonance is at 2.4 THz in r²SCAN, 2.5 THz in HSE06 and 2.4 THz in PBEsol.", "structure": {"host": {"cell_in_Å": {"r²SCAN": {"a": 12.276, "b": 3.047, "c": 5.822, "β": 103.8}, "HSE06": {"a": 12.285, "b": 3.042, "c": 5.807, "β": 103.736}, "PBEsol": {"a": 12.273, "b": 3.049, "c": 5.811, "β": 103.733}}, "sites_in_r²SCAN": [["Ga", "4i", 0.0907, 0.0, 0.295], ["Ga", "4i", 0.3412, 0.0, 0.1853], ["O", "4i", 0.1647, 0.0, 0.6094], ["O", "4i", 0.1733, 0.0, 0.0629], ["O", "4i", 0.4963, 0.0, 0.7561]], "starting_structure": "a measured one from the Crystallography Open Database"}, "the_guest's_place_in_r²SCAN_as_fractions_of_the_cell": [0.523, 0.001, 0.863], "nearby_atoms_in_r²SCAN_in_Å_from_the_guest_with_x_along_a_and_y_in_the_plane_of_a_and_b": [["As", 0.0, 0.0, 0.0], ["Ga", 2.14, 0.0, -0.68], ["Ga", -1.25, -1.63, -0.91], ["Ga", -1.25, 1.63, -0.92], ["O", -0.93, 0.0, 2.59], ["O", 1.65, -1.81, 1.28], ["O", 1.65, 1.81, 1.27], ["Ga", 0.2, 1.49, 2.4], ["Ga", 0.2, -1.5, 2.4], ["O", -2.6, -1.58, 0.44], ["O", -2.6, 1.58, 0.44], ["O", -0.17, 3.13, -0.67], ["O", -0.17, -3.13, -0.67], ["O", 2.3, -1.68, -1.55], ["O", 2.3, 1.68, -1.55], ["Ga", -2.73, 0.0, 1.87]]}, "notes": {"on all the methods": ["These values are for this defect alone, spread at random, with no clusters or precipitates. The higher concentrations may be far more than the crystal can dissolve.", "A charged defect comes with free carriers or with other defects that balance its charge, and their own scattering is left out, as is any heat that carriers conduct. For a shallow dopant, the free carriers can scatter more than the dopant does.", "The charge's pull on the ions is included only within the supercell. In 16 tests in r²SCAN, carrying it on to 11 Å by Coulomb's law typically raised the added resistivity by about 10% (from −4 to +21%), so it's probably a little low here, unless other charges screen that pull. The rates at the lowest frequencies typically rose by half, and at most nearly threefold, while some others fell. In 56 more tests it moved the lowest resonance by over 10% in about a tenth, and at most by a factor of two.", "In r²SCAN the guest has moved 0.6 Å off the site of the O that it replaces, so it isn't a plain substitution.", "Spin–orbit coupling is left out.", "In r²SCAN, the added resistivity at 1e20 per cm³ changes by 3.6% without the finest mesh of wavevectors, by relaxation times, and by 2.1% if the second neighbours' own force constants come from the strain alone.", "One of the pure crystal's shear moduli can be found from its long waves in two ways, which elasticity requires to agree. As speeds of sound, they differ by 8% in r²SCAN, probably from errors in the supercell's most distant force constants. ", "The pure crystal's own force constants and scattering rates were calculated once beforehand, in 1,291 core-hours, which the runs below leave out.", "VASP prints its BRMIX warning once in a charged cell's first, rough run, since that starts from neutral atoms' density. That one is harmless."]}, "run_times": ["r²SCAN relaxation in VASP, 2 runs (90 atoms): 819 to 1,666 s each on 16 vCPUs (AMD EPYC).", "r²SCAN force constants in VASP, 7 runs (90 atoms): 928 to 3,323 s each on 16 vCPUs (AMD EPYC, Intel Xeon).", "the change in the force constants, and the supercell's stability, 4 runs: 1 to 2 s each on 4 vCPUs (AMD EPYC, Intel Xeon).", "r²SCAN relaxation in VASP, 2 runs (160 atoms): 633 to 2,135 s each on 32 vCPUs (Intel Xeon).", "r²SCAN force constants in VASP, 9 runs (160 atoms): 1,621 to 3,686 s each on 32 vCPUs (AMD EPYC, Intel Xeon).", "the T-matrix, and the Boltzmann equation in phono3py, 3 runs: 186 to 617 s each on 16 vCPUs (AMD EPYC).", "the scattering's phase shifts, for any resonances, 3 runs: 69 to 84 s each on 16 vCPUs (AMD EPYC, Intel Xeon).", "HSE06 relaxation in VASP, 2 runs (90 atoms): 1,014 to 1,998 s each on 32 vCPUs (AMD EPYC, Intel Xeon).", "HSE06 force constants in VASP, 9 runs (90 atoms): 2,593 to 4,101 s each on 32 vCPUs (AMD EPYC, Intel Xeon).", "PBEsol relaxation in VASP (90 atoms): 578 s on 16 vCPUs (Intel Xeon).", "PBEsol force constants in VASP, 2 runs (90 atoms): 1,236 to 3,905 s each on 16 vCPUs (AMD EPYC, Intel Xeon)."]}